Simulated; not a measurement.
{"formula": "C14H12F2N4O4", "space_group": "Cc", "property": "effective masses", "method": {"name": "r²SCAN+rVV10 without spin–orbit coupling or phonons, as the bare bands' conductivity masses, averaged over each edge's carriers at 300 K", "program": "The DFT code and BoltzTraP2 26.3.1"}, "notes": ["A carrier's mass is the harmonic mean over directions.", "The distance to the next band is the least at one k-point, among the states within 0.1 eV of the edge.", "A density-of-states mass gives the effective density of states at 300 K, and can lie under the conductivity mass where a band isn't parabolic.", "Values are capped at 50 mₑ. A heavier mass is only rough, and the interpolation's noise can make it far too light.", "Coordinates of k are in the reciprocal axes of the conventional cell.", "The remaining notes are on the crystal's structure and ground state.", "In a crystal of molecules, the gap in r²SCAN+rVV10 was typically 35 to 45% narrower than by G₀W₀ in our tests."], "values": {"electron_mass_mₑ": 23, "electron_masses_by_direction_mₑ": {"at 8° from c": 14, "at 8° from the normal to the bc plane": 31, "along b": 39}, "electron_density_of_states_mass_mₑ": 12, "effective_density_of_conduction_states_at_300_K_per_cm3": 1e+21, "conduction_bottom_at": "zone-boundary point k = (0.5, 0.5, 0)", "distance_to_the_next_conduction_band_eV": 0.0, "hole_mass_mₑ": 8.7, "hole_masses_by_direction_mₑ": {"at 5° from c": 5.2, "at 5° from the normal to the bc plane": 6.7, "along b": "over 50"}, "hole_density_of_states_mass_mₑ": 8.0, "effective_density_of_valence_states_at_300_K_per_cm3": 5.7e+20, "valence_top_at": "zone-boundary point k = (0.5, 0.5, 0)", "distance_to_the_next_valence_band_eV": 0.0}, "structure": {"cell": {"a": 7.716, "b": 30.606, "c": 6.342, "beta": 110.91}, "sites": [["C", "4a", 0, -0.0001, 0], ["C", "4a", 0.0099, 0.4223, 0.2569], ["C", "4a", 0.0224, 0.3253, 0.2881], ["C", "4a", 0.1903, 0.3537, 0.3531], ["C", "4a", 0.1885, 0.493, 0.3551], ["C", "4a", 0.1914, 0.0639, 0.0866], ["C", "4a", 0.2187, 0.2318, 0.6711], ["C", "4a", 0.2452, 0.2019, 0.8453], ["C", "4a", 0.3043, 0.4385, 0.9083], ["C", "4a", 0.3412, 0.234, 0.5554], ["C", "4a", 0.3955, 0.174, 0.8987], ["C", "4a", 0.4147, 0.3657, 0.9535], ["C", "4a", 0.4903, 0.2056, 0.6177], ["C", "4a", 0.4845, 0.4547, 0.9912], ["H", "4a", 0.1075, 0.0655, 0.5463], ["H", "4a", 0.1011, 0.2538, 0.6256], ["H", "4a", 0.1199, 0.0782, 0.19], ["H", "4a", 0.1374, 0.0772, 0.9163], ["H", "4a", 0.1508, 0.1995, 0.9366], ["H", "4a", 0.2903, 0.4166, 0.4102], ["H", "4a", 0.325, 0.2577, 0.4231], ["H", "4a", 0.3399, 0.0693, 0.1633], ["H", "4a", 0.3509, 0.3336, 0.9231], ["H", "4a", 0.4102, 0.0162, 0.7092], ["H", "4a", 0.4982, 0.3692, 0.132], ["H", "4a", 0.5009, 0.3701, 0.851], ["O", "4a", 0.1708, 0.0169, 0.0796], ["O", "4a", 0.2629, 0.3961, 0.8886], ["O", "4a", 0.3457, 0.3379, 0.4109], ["O", "4a", 0.3571, 0.0936, 0.6607], ["N", "4a", 0.0313, 0.4671, 0.2781], ["N", "4a", 0.1546, 0.4644, 0.8394], ["N", "4a", 0.1705, 0.3983, 0.3515], ["N", "4a", 0.3544, 0.4734, 0.4336], ["F", "4a", 0.1086, 0.2927, 0.0051], ["F", "4a", 0.4233, 0.1452, 0.067]], "relaxed_in": "r²SCAN+rVV10", "starting_structure": "a measured one from the Crystallography Open Database"}, "ground_state": {"method": "r²SCAN+rVV10", "program": "dft", "energy_above_hull_meV_per_atom": 269, "magnetic_order": "none"}, "notes_on_the_results": {"notes": ["Holes, whose edge lies at the zone-boundary point k = (0.5, 0.5, 0): 5.15 mₑ at 5° from c, 6.68 at 5° from the normal to the bc plane and over 3500 along b, with a harmonic mean of 8.72. Their density-of-states mass, with all bands and valleys, is 7.99 mₑ. At the edge's own wavevector, the next band lies 0.02 eV lower. Among the states within 0.1 eV of the edge, that vertical distance falls to zero.", "The remaining notes are on the crystal's structure and ground state.", "Its volume ends 7% smaller than in the measured structure from which it began. The calculation leaves out thermal and zero-point expansion."], "on_the_method": {"known_error": "We have no test on crystals of molecules or on bands as narrow as its electrons' and holes', whose masses depend strongly on the functional, and whose real carriers often hop as small polarons."}}, "run_times": {"this_property": ["r²SCAN+rVV10 single point with band energies, 5 runs (72 atoms, 15 k-points): from 22 s (bands at 2 k-points) to 7.0 min (bands at 320 k-points) on 16 vCPUs (Intel Xeon), summing to 17 min.", "BoltzTraP2, band interpolation and Boltzmann transport (72 atoms, 8 bands, 183 irreducible k-points): 3 s on 4 vCPUs (AMD EPYC).", "Together these used 4.5 vCPU-hours."]}}